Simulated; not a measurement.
{"formula": "KGd2CuS4", "space_group": "Cmcm", "property": "refractive index and optical absorption", "method": {"name": "r²SCAN by independent particles, moved to HSE06's gap, without excitons, local fields, phonons or spin–orbit coupling", "program": "dft", "known_error": "We have no test on magnets, and in our tests on 54 other crystals with direct gaps over 1.2 eV, it missed the refractive index measured below the gap by 3% on average."}, "notes": ["In a magnet one shift for all transitions is crude, and those within an ion's own shell, which colour many such crystals, are missing. r²SCAN misplaces the f levels of Gd, so the transitions from or to them are unreliable.", "The onsets share the error of HSE06's gap. In our tests on 80 compounds of Cu or Ag, HSE06 missed the measured gap by 0.35 eV on average, and was usually too narrow.", "Coordinates of k are in the reciprocal axes of the conventional cell.", "The remaining notes are on the crystal's structure and ground state.", "The gap in r²SCAN is typically 20 to 30% too narrow, by our tests.", "r²SCAN can choose the wrong magnetic order, or give one to a crystal that really has none."], "caution": "Some of these results are doubtful; see the notes after them.", "structure": {"cell": {"a": 3.986, "b": 13.591, "c": 13.768}, "sites": [["K", "4c", 0, 0.1078, 0.25], ["Gd", "8f", 0, 0.3655, 0.0623], ["Cu", "4c", 0, 0.8366, 0.25], ["S", "4a", 0, 0, 0], ["S", "4c", 0, 0.4293, 0.25], ["S", "8f", 0, 0.263, 0.6127]], "relaxed_in": "r²SCAN", "starting_structure": "a calculated one from the Materials Project"}, "values": {"refractive_index_at_long_wavelengths": 2.39, "electronic_permittivity": 5.71, "refractive_index_at_589_nm": 2.57, "refractive_index_at_589_nm_by_polarisation": {"along a": 2.56, "along b": 2.48, "along c": 2.66}, "birefringence_at_long_wavelengths": 0.141, "birefringence_at_589_nm": 0.181, "abbe_number": null, "onset_of_direct_absorption_at_1_per_μm_eV": 2.28, "onset_above_band_gap_eV": 0.36, "onset_of_direct_absorption_at_10_per_μm_eV": 3.26, "direct_absorption_at_589_nm_per_μm": 0.0063, "efficiency_of_an_ideal_solar_cell_0.5_μm_thick_by_direct_absorption_percent": 11.0}, "ground_state": {"method": "r²SCAN", "program": "dft", "energy_above_hull_meV_per_atom": 0, "magnetic_order": "antiferromagnetic"}, "notes_on_the_results": {"notes": ["Every transition is moved up by 0.76 eV, which makes the least direct gap 2.05 eV, as in HSE06. The band gap in HSE06 is 1.92 eV, and without phonons nothing is absorbed between the two.", "The transition across r²SCAN's least direct gap, at the zone-boundary point k = (0, 1, 0), is forbidden or nearly so: its Kane energy 2|p|²/m is under 0.01 eV. The first transition at that point whose mean Kane energy is 1 eV or more lies 1.84 eV higher.", "Some polarisation reaches 1 per μm at 2.21 eV, but from 2.72 to 2.93 eV none does, and only at 3.00 eV do they all. By axis, it is first reached at 2.93 eV along a, 2.21 eV along b and 2.33 eV along c. In between, the strongest absorption falls back to 0.75 per μm, at 2.92 eV.", "Up to 9 eV, the mean ε₂, smoothed, has peaks of 7.2 at 4.4 eV and 5.8 at 5.3 eV.", "Light of 589 nm lies above the direct gap, so the index there is the real part of a complex one, which we haven't tested and which can change fast with the wavelength. The mean index rises by 0.1276 from 656 to 486 nm, for an Abbe number of 12.3, which doesn't count, since the crystal absorbs at or near those wavelengths.", "Sunlight (AM1.5G) offers 16.4 mA/cm² above the band gap of 1.92 eV, of which a film 500 nm thick on a mirror, with no reflection at its front, absorbs 7.4 by direct transitions. With only the radiative loss of a perfect absorber with that gap, a film's efficiency would be 11.0%.", "A weaker band lies below the main absorption, and the onset at 1 per μm may be either's."]}, "run_times": {"this_property": ["HSE06 single point with band energies (16 atoms, 24 k-points, bands at 2 k-points, spin-polarised): 67 s on 16 vCPUs (AMD EPYC).", "r²SCAN single point with independent-particle optics, 2 runs (16 atoms, 96 k-points, spin-polarised): 84 s (1 k-point for the optics, 72 empty bands) and 10 min (118 empty bands) on 16 vCPUs (AMD EPYC).", "Together these used 3.4 vCPU-hours."]}}